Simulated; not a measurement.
{"formula": "KZn4P3", "space_group": "R-3m", "property": "point defect", "of": {"defect": "interstitial Zn"}, "method": {"name": "r²SCAN supercell at one k-point, searched from several starting structures in PBEsol, corrected for its size, and set against HSE06's band edges", "program": "VASP 6.6.1, with our DFT code for the band edges and the permittivity, and pydefect 0.10.1 for the correction"}, "notes": ["Charges from +2 to 0 were calculated, in a supercell of 56 atoms whose images lie 10.6 Å apart. There, at one mean-value k-point, away from Γ, VASP relaxed seven defect structures with PBEsol, and then, with r²SCAN, the best at each charge that the defect held. A relaxation stops, often at its first step in the second functional, once it is predicted to gain under 4 meV more in the first or 8 meV in the second, and that gain is counted. One that runs out of steps may have up to 50 meV left. The size correction (after Kumagai and Oba) uses a static permittivity of 18 to 29 by axis.", "Only its likeliest places were calculated, so a lower one may have been missed. Only the nearest neighbours are listed, so longer bonds may be left out."], "caution": "Some of these results are doubtful; see the notes after them.", "values": {"host_band_gap_eV": 1.2, "stable_charges": [2, 0], "further_charges_may_be_stable": true, "transition_levels": [{"charges": "+2/0", "above_valence_band_eV": 0.68, "below_conduction_band_eV": 0.52}], "formation_energy_with_fermi_level_at_valence_band_top_eV": {"+2": 0.65, "0": 2.0}, "formation_energy_with_fermi_level_in_mid_gap_eV": 1.85, "growth_for_these_energies": {"favours_the_defect": "most", "chemical_potentials_from_elements_at_0_K_eV": {"Zn": -0.02}, "in_equilibrium_with": ["solid Zn₃P₂ from the Materials Project", "solid KZn₁₃ from the Materials Project"]}, "opposite_growth": {"chemical_potentials_from_elements_at_0_K_eV": {"Zn": -0.26}, "in_equilibrium_with": ["solid ZnP₂ from the Materials Project", "solid KZnP from the Materials Project"], "adds_to_formation_energy_eV": 0.24}}, "structure": {"cell": {"a": 4.015, "c": 34.23}, "sites": [["K", "3a", 0, 0, 0], ["Zn", "6c", 0, 0, 0.1964], ["Zn", "6c", 0, 0, 0.4134], ["P", "3b", 0, 0, 0.5], ["P", "6c", 0, 0, 0.265]], "relaxed_in": "r²SCAN", "starting_structure": "a measured one from the Crystallography Open Database"}, "ground_state": {"method": "r²SCAN", "program": "our DFT code", "energy_above_hull_meV_per_atom": 0, "magnetic_order": "none"}, "notes_on_the_results": {"notes": ["Aligned by the mean electrostatic potential, HSE06's valence-band top lies 0.28 eV below r²SCAN's, and its conduction-band bottom 0.18 eV above r²SCAN's, whose gap is 0.73 eV with the supercell's settings. Unless it is said below, a deep level stays put while those edges move, so its depth changes by that edge's shift.", "The level (+2/0) takes more than one electron at once (negative U), and there the charge +1 lies 0.49 eV higher by a hydrogen-like estimate.", "At a charge of +2, it has 3 P at 2.33 Å and 3 Zn at 2.55 Å. At a charge of 0, it has 3 P at 2.54 Å and 7 Zn at 2.55 to 2.76 Å.", "From its element at 0 K, whatever else that would form, it costs 0.02 eV less.", "No run was made at a negative charge, since the search stops where PBEsol shows no level of the defect's own for more electrons, so such a state isn't ruled out.", "The remaining notes are on the crystal's structure and ground state.", "Learned potentials relaxed some other structures of this formula and put them higher, and DFT didn't calculate them, so one may still be lower.", "At its size, the gap in r²SCAN is typically 20 to 40% too narrow, by our tests, and can be under half the real one."], "on_the_method": {"known_error": "This sort of defect wasn't checked systematically, but donors' levels deeper than 0.1 eV were 0.4 eV from measured ones on average, and anion vacancies' 0.6 eV; formation energies were 0.5 eV off for Schottky and Frenkel pairs, nearly all in halides, and a like calculation of neutral oxygen vacancies was 0.8 eV off."}}, "run_times": {"this_property": ["Our DFT code, r²SCAN single point (8 atoms, 100 k-points): 7 s on 4 vCPUs (Intel Xeon).", "Our DFT code, HSE06 single point with band energies (8 atoms, 98 k-points, bands at 1 k-point): 18 s on 16 vCPUs (AMD EPYC).", "Our DFT code, r²SCAN single point with band energies (8 atoms, 98 k-points, bands at 4 k-points): 7 s on 4 vCPUs (Intel Xeon).", "Our DFT code, r²SCAN DFPT Γ-point phonons, permittivity and Born charges with their ground state (8 atoms, 169 k-points, 512-point k-mesh for the density and further k-points of its own for the field's response): 2.1 min on 16 vCPUs (Intel Xeon).", "pydefect, finite-size charge corrections, 6 runs: 2 to 3 s each on 4 vCPUs (AMD EPYC), summing to 16 s.", "Its runs, timed or not, include those on the perfect crystal, and any on an element, but not those behind its hull of competing phases."]}}